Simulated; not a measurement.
{"formula": "YScO3", "space_group": "R-3", "property": "electric field gradients and quadrupole couplings", "method": {"name": "r²SCAN", "program": "dft", "known_error": "In our tests on 74 crystals, 83 quadrupole couplings of various elements lay typically 10% from the measured ones, and within 25% four times in five, though small ones can be far off."}, "notes": ["The gradients are for atoms at rest. Vzz is the tensor's principal value of largest size. A coupling is the size of eQVzz/h, for the isotope's tabulated quadrupole moment Q (Stone, IAEA, INDC(NDS)-0833, 2021).", "The remaining notes are on the crystal's structure and ground state.", "The gap in r²SCAN is typically 20 to 30% too narrow, by our tests."], "caution": "The crystal's structure or ground state is in some doubt; see the notes after the results.", "values": {"sites": {"Y": {"Vzz_1e21_V_per_m2": 5.42, "asymmetry": 0.0}, "Sc": {"Vzz_1e21_V_per_m2": 1.72, "asymmetry": 0.0, "Vzz_axis": "along c", "isotope": "45Sc", "quadrupole_coupling_size_MHz": 9.14, "highest_NQR_line_MHz": 1.96}, "O": {"Vzz_1e21_V_per_m2": -0.91, "asymmetry": 0.69, "isotope": "17O", "quadrupole_coupling_size_MHz": 0.56, "highest_NQR_line_MHz": 0.156}}}, "structure": {"cell": {"a": 5.542, "c": 14.709}, "sites": [["Y", "6c", 0, 0, 0.1376], ["Sc", "6c", 0, 0, 0.3521], ["O", "18f", 0.0211, 0.3056, 0.253]], "relaxed_in": "r²SCAN", "starting_structure": "a calculated one from the Open Quantum Materials Database"}, "ground_state": {"method": "r²SCAN", "program": "dft", "energy_above_hull_meV_per_atom": 61, "magnetic_order": "none"}, "notes_on_the_results": {"notes": ["The remaining notes are on the crystal's structure and ground state.", "Another structure of this formula, one from the Materials Project in space group Pnma, lies 46 meV per atom below the crystal."]}, "run_times": {"this_property": ["r²SCAN single point with electric field gradients (10 atoms, 7×7×7 k-mesh): 6 s on 4 vCPUs (AMD EPYC)."]}}